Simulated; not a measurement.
{"formula": "Mn2FeSbO6", "space_group": "P2_1/c", "property": "electronic permittivity and Born charges", "method": {"name": "HSE06 perturbation theory, with the ions held, on the structure from r²SCAN+U (U = 1.7 eV on Mn and 2.5 eV on Fe), in its magnetic order and averaged over that order's domains", "program": "dft", "known_error": "In our tests of HSE06 on 15 magnetic insulators, beside four in which it gave no value or didn't finish, the electronic permittivity was typically 6% from the measured one, and no crystal's mean error was much over 10%, except in two compounds of Eu, whose values were 20 and 51% too high."}, "notes": ["The indices and the reflectance, at normal incidence, hold well below the gap and above the vibrations, and the polarisability is by Clausius and Mossotti's relation. A single permittivity is a mean over directions, and the single index and the reflectance follow from the mean electronic permittivity. The principal indices are listed lowest first, and the birefringence is their spread.", "Tensors have x along a and y in the plane of a and b, and a Born tensor is that of the atom at its site's listed position, with a row for each direction of the field. An element's sites are numbered in the structure's order.", "The structure's stability wasn't tested in HSE06.", "The values leave out spin–orbit coupling.", "The remaining notes are on the crystal's structure and ground state.", "A real form can lie above another if it is made at high pressure or temperature. DFT can also misrank two forms, as r²SCAN puts rutile above anatase, and hcp Co above bcc.", "In our tests on oxides, the gap in r²SCAN with a U missed measured ones by 0.5 eV on average, and was about as often too wide as too narrow.", "r²SCAN+U can choose the wrong magnetic order, or give one to a crystal that really has none."], "caution": "Some of these results are doubtful; see the notes after them.", "values": {"electronic_permittivity": 4.76, "refractive_index": 2.18, "principal_refractive_indices": [2.16, 2.182, 2.204], "birefringence": 0.044, "reflectance_below_the_gap": 0.138, "electronic_polarisability_Å3_per_formula_unit": 14.4, "electronic_permittivity_tensor": [[4.72, 0, -0.05], [0, 4.86, 0], [-0.05, 0, 4.7]], "born_charges_e": [{"site": "Mn", "mean": 2.44, "tensor": [[2.48, 0.12, 0.01], [0.17, 2.46, -0.08], [-0.03, -0.02, 2.39]]}, {"site": "Fe", "mean": 4.14, "tensor": [[4.1, 0.4, -0.51], [-0.13, 4.36, 0.14], [0.17, 0.21, 3.96]]}, {"site": "Sb", "mean": 5.19, "tensor": [[5.2, 0.37, 0.53], [-0.41, 5.27, -0.15], [-0.42, -0.24, 5.1]]}, {"site": "O1", "mean": -2.42, "tensor": [[-2.52, 0.61, 0.02], [0.74, -2.79, -0.07], [0.08, -0.16, -1.94]]}, {"site": "O2", "mean": -2.37, "tensor": [[-2.53, -0.6, 0.01], [-0.6, -2.64, -0.05], [0.05, -0.1, -1.94]]}, {"site": "O3", "mean": -2.32, "tensor": [[-2.08, 0.08, -0.05], [0.25, -1.84, 0.01], [0.02, 0, -3.04]]}]}, "structure": {"cell": {"a": 5.24, "b": 5.396, "c": 9.255, "beta": 124.11}, "sites": [["Mn", "4e", 0.2337, 0.0491, 0.7464], ["Fe", "2a", 0, 0, 0], ["Sb", "2d", 0.5, 0, 0.5], ["O", "4e", 0.128, 0.19, 0.4398], ["O", "4e", 0.2478, 0.6946, 0.4322], ["O", "4e", 0.3766, 0.0581, 0.2552]], "relaxed_in": "r²SCAN+U (U = 1.7 eV on Mn and 2.5 eV on Fe)", "starting_structure": "a calculated one from the Materials Project"}, "ground_state": {"method": "r²SCAN+U", "program": "dft", "energy_above_hull_meV_per_atom": 40, "magnetic_order": "antiferromagnetic"}, "notes_on_the_results": {"notes": ["The field's k-mesh was a little too coarse. So HSE06's response is corrected by half of the change that PBEsol+U shows from that mesh to a converged one, since HSE06's electronic permittivity changed by about that share in our tests. Uncorrected, the mean electronic permittivity is 4.71.", "The remaining notes are on the crystal's structure and ground state.", "The crystal lies 40 meV per atom above another structure of this formula, one from the Materials Project in space group R3.", "In rougher runs, whose k-points may differ, another magnetic order has nearly the lowest one's energy, and a gap in r²SCAN+U that is about 0.3 eV narrower."]}, "run_times": {"this_property": ["HSE06 single point (40 atoms, 12 k-points, spin-polarised): 74 s on 16 vCPUs (AMD EPYC).", "HSE06 DFPT permittivity and Born charges with their ground state (40 atoms, 12 k-points, spin-polarised): 48 min on 32 vCPUs (AMD EPYC).", "PBEsol+U single point, 2 runs (40 atoms, spin-polarised): 15 s (3×3×3 k-mesh) and 35 s (96 k-points) on 16 vCPUs (AMD EPYC).", "PBEsol+U single point with band energies, 2 runs (40 atoms, 96 k-points, spin-polarised): 78 s (bands at 14 k-points) and 88 s (bands at 68 k-points) on 16 vCPUs.", "PBEsol+U DFPT permittivity and Born charges with their ground state (40 atoms, 12 k-points, spin-polarised): 6.1 min on 16 vCPUs (AMD EPYC).", "PBEsol+U DFPT permittivity and Born charges with their ground state (40 atoms, 36 k-points, 4×4×4 k-mesh for the field's response in a reduced basis, spin-polarised): 10 min on 32 vCPUs (AMD EPYC).", "Together these used 34 vCPU-hours."]}}